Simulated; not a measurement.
{"formula": "V5Pt", "space_group": "C2/m", "property": "electric field gradients and quadrupole couplings", "method": {"name": "r²SCAN", "program": "dft", "known_error": "These runs use's own PAW data, which differ from the ground state's."}, "notes": ["The gradients are for atoms at rest. Vzz is the tensor's principal value of largest size. A coupling is the size of eQVzz/h, for the isotope's tabulated quadrupole moment Q (Stone, IAEA, INDC(NDS)-0833, 2021). A site's number counts its element's sites in the structure's order.", "Spin–orbit coupling is left out, which can move the gradients at and beside Pt. In our tests it moved some heavy elements' by next to nothing, and Bi's in Bi₂Se₃ by over half.", "We haven't compared a gradient at Pt with measurement, so the known error doesn't cover it."], "caution": "Some of these results are doubtful; see the notes after them.", "structure": {"cell": {"a": 9.394, "b": 3.056, "c": 5.924, "beta": 108.53}, "sites": [["V", "2a", 0, 0, 0], ["V", "4i", 0.3273, 0, 0.6714], ["V", "4i", 0.3321, 0, 0.1574], ["Pt", "2c", 0, 0, 0.5]], "relaxed_in": "r²SCAN", "starting_structure": "a calculated one from the Alexandria database"}, "values": {"sites": {"V1": {"Vzz_1e21_V_per_m2": 4.75, "asymmetry": 0.2, "isotope": "51V", "quadrupole_coupling_size_MHz": 5.97, "highest_NQR_line_MHz": 1.27}, "V2": {"Vzz_1e21_V_per_m2": 2.25, "asymmetry": 0.0, "isotope": "51V", "quadrupole_coupling_size_MHz": 2.83, "highest_NQR_line_MHz": 0.606}, "V3": {"Vzz_1e21_V_per_m2": 0.54, "asymmetry": 0.82, "isotope": "51V", "quadrupole_coupling_size_MHz": 0.673, "highest_NQR_line_MHz": 0.134}, "Pt": {"Vzz_1e21_V_per_m2": 28.1, "asymmetry": 0.11, "Vzz_axis": "along b"}}}, "ground_state": {"method": "r²SCAN", "program": "dft", "energy_above_hull_meV_per_atom": 50, "magnetic_order": "none"}, "notes_on_the_results": {"notes": ["By Löwdin's projections in the DFT code, Pt's d orbitals hold 8.82 electrons, and dxy + dx²−y² − (dxz + dyz)/2 − dz² is −0.07, with z along the axis of Vzz. These counts move charge from anions to cations, so they compare only between sites with like neighbours, and to about 0.03 electron. A positive imbalance makes Vzz more positive, but uneven p orbitals, which aren't counted, often outweigh it.", "The gradient at Pt is what is left of large parts that cancel.", "At V1, V2 and V3, a coarser mesh of k-points may change the gradient by up to a quarter, or by 0.04 × 10²¹ V/m² where it is small.", "Where the asymmetry is near 1, Vzz's sign and axis say little."]}, "run_times": {"this_property": ["r²SCAN single point with electric field gradients (6 atoms, 5,445 k-points): 28 s on 16 vCPUs (Intel Xeon).", "r²SCAN single point with electric field gradients on a coarser k-mesh as a check (6 atoms, 2,304 k-points): 2.0 min on 4 vCPUs (Intel Xeon).", "r²SCAN single point (6 atoms, 1,152 k-points): 31 s on 4 vCPUs (AMD EPYC).", "Together these used 18 vCPU-minutes."]}}